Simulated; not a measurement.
{"material": "amorphous Nb₀.₆Si₀.₄O₂.₃ on monolayer MoTe₂", "family": "amorphous insulators on monolayer channels", "design": {"channel": "MoTe2", "host": "Nb", "guest": "Si", "share": 0.4, "nitrogen": 0}, "what": "one periodic stack of amorphous Nb₀.₆Si₀.₄O₂.₃ and monolayer MoTe₂, with two interfaces", "formula": "Mo12Nb26H8O103Si17Te24", "method": "A stack is periodic, with one perfect trigonal prismatic sheet of 12 formula units between the two faces of a film of the insulator. The film was melted and quenched alone by the learned potential PET-MAD, with every mass set to 25 u, and four hydrogens on each face, which extra anions balance (two H₂O in an oxide). Restraints kept it within 21 Å, the anions apart, and each hydrogen on an anion near its face. That potential, with D3's dispersion, laid the sheet on the film and set the stack's height. Then r²SCAN+rVV10 relaxed its atoms for up to about eight steps at Γ, and r²SCAN at one other k-point lined up the sheet and the film's middle by the potentials at their atoms. The insulator's edges are medians over 6 cells of the glass alone, which PET-MAD quenched and r²SCAN relaxed. They are from PBE0 with 1/ε∞ of exact exchange, in one snapshot of PET-MAD's zero-point and 300 K vibrations. The sheet is cut from the 2H crystal, as r²SCAN+rVV10 relaxes that. Its edges are the free sheet's in HSE06, each moved as spin–orbit coupling moves r²SCAN's. The code is our DFT code, but for the crystal, the spin–orbit shifts and the glass's ε∞, which are VASP's. VASP is version 6.6.1, in our patched build r9 for the channel, and our patched build r10 for the permittivity. Stacks and cells of the glass are tested by their structures, with limits of our own, and those that fail are left out of the means. A stack fails if its film flew apart in the melt, if its film is polarised, if it holds a molecule of N₂, or if it partly crystallised. A cell of the glass fails for either of the last two reasons, and also counts as partly crystallised if neighbouring cations' bond-order vectors q₆ overlap by over 0.5 on average. One with a bond between two anions is also run in r²SCAN on 2×2×2 k-points, and fails unless it has a gap of at least 0.5 eV there. Any that fail several tests are counted under only one. The method's own check against measurements was made without these tests. A film counts as polarised if its ions' formal charges, such as −2 for O, add up to a dipole of over 15 e Å, or if its potential varies by over 1 eV with depth. That potential is r²SCAN's at the atoms, less the bulk glass's, averaged over each of six layers 3 Å deep, and without the part that the two surfaces share in the median of this design's films. In 1 of the 6 cells of the glass that count, the relaxation stopped with a force of over 0.1 eV/Å left. The largest is 0.11 eV/Å. In 5 of the 6 cells of the glass that count, the conduction edge passes over a different number of empty levels in the snapshot than at rest, so its shift with the vibrations is partly a change of level. PET-MAD gives forces in two ways, as the gradient of its energy and by a quicker direct prediction, which needn't agree with it. The glass alone was quenched with the gradient. The stacks, and the glasses in the method's own check against measurements, were quenched with the direct forces.", "check_against_measurements": {"summary": "This method failed its check, against 20 barriers for holes by photoemission on MoS₂ and WS₂ of one or more layers. A change of insulator was 1.31 eV off (root mean square), where 0.5 was allowed and predicting no change gives 1.28. The values were 1.0 eV off, and the worst, one each of TiO₂ and ZnO, 2.5 eV. Three changes of channel on silica were 0.95 eV off, against 0.57. Six conduction edges by internal photoemission were from 0.4 eV too low to 1.4 eV too high. These figures are from before hydrogen was tethered to the anions in the melt. The channel's gap, which the barrier for electrons subtracts, is unchecked, as are the density, the permittivity and the bonds.", "properties": {}}, "caveats": ["A stack has a gap if r²SCAN gives it over 0.3 eV at its one k-point. The others are averaged in, and the mean is unsound if they are the majority.", "By our own rule, a cell is partly crystallised if its cations' strongest Bragg peak is over half a perfect crystal's. Glassy ones have 0.15 to 0.4 of it, and some lie between.", "The hybrid's gaps of these glasses can miss those of real films by about 2 eV either way. Silica's is 9.9 eV against a measured 8.9 (Afanas'ev and Stesmans, 2000).", "The quick quench leaves defects in some films, such as molecules of water, or silicon with under four anions."], "caution": "Some of these results are doubtful; see the notes after them.", "this_stack": {"electron_barrier_ev": null, "hole_barrier_ev": null, "r2scan_gap_at_one_k_point_ev": 0.209}, "mean_of_all_stacks": {"electron_barrier_ev": null, "hole_barrier_ev": null, "percent_with_a_gap": 46.667}, "stacks_in_the_mean": "15 of 16", "partly_crystallised": false, "strongest_bragg_peak_of_the_cations": 0.173, "closest_pair_across_without_hydrogen": {"atoms": "Te–O", "angstrom": 3.07}, "hydrogens_on_no_anion": 0, "oxygens_with_two_or_more_hydrogens": 2, "silicons_with_under_four_anions": 0, "quench_ps": 14.1, "structure_from_learned_potential": {"lattice_angstrom": [[12.271, 0.0, 0.0], [-6.135, 10.627, 0.0], [0.0, 0.0, 26.528]], "sites_fractional": [["Mo", 0.1492, 0.6337, 0.0641], ["Te", 0.8164, 0.3009, 0.9958], ["Te", 0.8156, 0.2994, 0.1309], ["Mo", 0.3163, 0.967, 0.0637], ["Te", 0.983, 0.634, 0.9963], ["Te", 0.9833, 0.6348, 0.1323], ["Mo", 0.1499, 0.134, 0.0636], ["Te", 0.8149, 0.7989, 0.9963], ["Te", 0.8171, 0.802, 0.1323], ["Mo", 0.3156, 0.4664, 0.0651], ["Te", 0.9821, 0.1331, 0.9962], ["Te", 0.9835, 0.1341, 0.1308], ["Mo", 0.4836, 0.8003, 0.0644], ["Te", 0.1504, 0.4671, 0.9963], ["Te", 0.1482, 0.4671, 0.1321], ["Mo", 0.4825, 0.2995, 0.0641], ["Te", 0.149, 0.9663, 0.996], ["Te", 0.1492, 0.9672, 0.1315], ["Mo", 0.6505, 0.6336, 0.0654], ["Te", 0.3165, 0.3014, 0.996], ["Te", 0.3159, 0.2994, 0.132], ["Mo", 0.8159, 0.9668, 0.0638], ["Te", 0.4826, 0.6314, 0.9979], ["Te", 0.4836, 0.634, 0.1327], ["Mo", 0.6493, 0.1333, 0.0633], ["Te", 0.3167, 0.7997, 0.9961], ["Te", 0.3162, 0.8004, 0.1316], ["Mo", 0.8179, 0.4679, 0.0646], ["Te", 0.4826, 0.1334, 0.9956], ["Te", 0.483, 0.1332, 0.1313], ["Mo", 0.9821, 0.8003, 0.0642], ["Te", 0.6513, 0.4663, 0.9979], ["Te", 0.6492, 0.4654, 0.132], ["Mo", 0.9832, 0.301, 0.0636], ["Te", 0.649, 0.9658, 0.9957], ["Te", 0.6505, 0.9677, 0.1315], ["O", 0.2087, 0.4022, 0.4976], ["Si", 0.2402, 0.4794, 0.7241], ["O", 0.1701, 0.1421, 0.6829], ["O", 0.2527, 0.5338, 0.3723], ["O", 0.704, 0.6245, 0.4611], ["O", 0.5286, 0.4239, 0.53], ["O", 0.5414, 0.5167, 0.6972], ["Nb", 0.5481, 0.3907, 0.7323], ["Nb", 0.1328, 0.9552, 0.6713], ["O", 0.187, 0.6822, 0.7084], ["O", 0.2513, 0.2102, 0.529], ["O", 0.6526, 0.3592, 0.6982], ["O", 0.6183, 0.7557, 0.7059], ["O", 0.2117, 0.504, 0.6669], ["O", 0.9514, 0.7974, 0.7757], ["O", 0.3395, 0.9041, 0.4956], ["O", 0.5983, 0.5048, 0.8888], ["O", 0.6697, 0.761, 0.3954], ["Si", 0.2002, 0.6277, 0.6539], ["Nb", 0.3634, 0.0299, 0.7708], ["Si", 0.6753, 0.8717, 0.7453], ["O", 0.0859, 0.6045, 0.6168], ["Si", 0.344, 0.1354, 0.4195], ["Nb", 0.0191, 0.1444, 0.6368], ["O", 0.7104, 0.0016, 0.7194], ["O", 0.8804, 0.0946, 0.2461], ["O", 0.4647, 0.1274, 0.5461], ["Nb", 0.7985, 0.3538, 0.6549], ["Nb", 0.5484, 0.5562, 0.4878], ["O", 0.8482, 0.3403, 0.3408], ["Nb", 0.1792, 0.8607, 0.4861], ["O", 0.916, 0.952, 0.3928], ["Nb", 0.909, 0.3916, 0.4666], ["O", 0.2169, 0.0216, 0.4459], ["Si", 0.8661, 0.4759, 0.3592], ["O", 0.4913, 0.9076, 0.6814], ["Si", 0.6289, 0.7553, 0.3366], ["O", 0.0093, 0.9744, 0.6278], ["Nb", 0.9557, 0.8914, 0.5475], ["O", 0.2617, 0.9754, 0.6317], ["Si", 0.7924, 0.2077, 0.3713], ["O", 0.2809, 0.1938, 0.3823], ["Si", 0.2431, 0.2289, 0.7319], ["O", 0.7811, 0.6768, 0.703], ["O", 0.0124, 0.5802, 0.3553], ["O", 0.825, 0.2351, 0.4307], ["O", 0.5479, 0.8659, 0.501], ["O", 0.127, 0.9293, 0.5403], ["O", 0.7061, 0.8968, 0.3137], ["O", 0.5466, 0.6628, 0.5362], ["O", 0.9225, 0.7256, 0.5789], ["O", 0.3643, 0.1057, 0.8256], ["Nb", 0.0939, 0.7602, 0.3506], ["O", 0.3013, 0.8552, 0.7865], ["O", 0.3309, 0.693, 0.4424], ["O", 0.9328, 0.3244, 0.2478], ["Si", 0.8596, 0.8302, 0.8076], ["Si", 0.6259, 0.5604, 0.8321], ["O", 0.0852, 0.6963, 0.5206], ["O", 0.1173, 0.2602, 0.5932], ["O", 0.5768, 0.8272, 0.6066], ["Si", 0.6412, 0.7567, 0.5799], ["O", 0.8945, 0.7196, 0.3763], ["O", 0.0044, 0.7373, 0.2889], ["O", 0.5738, 0.8385, 0.7901], ["Nb", 0.5333, 0.9934, 0.5156], ["O", 0.1284, 0.778, 0.4218], ["Nb", 0.8204, 0.6642, 0.2866], ["O", 0.8625, 0.1389, 0.3482], ["O", 0.4674, 0.8999, 0.3848], ["O", 0.8899, 0.5726, 0.7484], ["O", 0.9962, 0.2189, 0.6954], ["O", 0.9415, 0.9439, 0.8467], ["Si", 0.5236, 0.0485, 0.3962], ["O", 0.9941, 0.0556, 0.5328], ["O", 0.503, 0.5628, 0.8102], ["O", 0.4258, 0.2416, 0.6121], ["O", 0.4165, 0.0843, 0.3843], ["O", 0.1587, 0.1715, 0.7818], ["O", 0.4419, 0.0898, 0.6979], ["Nb", 0.9662, 0.6039, 0.5715], ["O", 0.2801, 0.3733, 0.7231], ["Nb", 0.1018, 0.2254, 0.5075], ["O", 0.5655, 0.0838, 0.4535], ["O", 0.8538, 0.2975, 0.6006], ["O", 0.4182, 0.5174, 0.4427], ["Si", 0.9186, 0.5251, 0.8017], ["Nb", 0.8778, 0.022, 0.3073], ["O", 0.3365, 0.6113, 0.7525], ["Nb", 0.3582, 0.7299, 0.3689], ["Nb", 0.2254, 0.6824, 0.7794], ["O", 0.4592, 0.9517, 0.5897], ["O", 0.9475, 0.4195, 0.6903], ["O", 0.8375, 0.4579, 0.4204], ["O", 0.9002, 0.8736, 0.2835], ["O", 0.8647, 0.0978, 0.6038], ["Nb", 0.0234, 0.122, 0.8279], ["O", 0.7455, 0.7022, 0.8308], ["Nb", 0.604, 0.0749, 0.7098], ["O", 0.4346, 0.2346, 0.4617], ["O", 0.6235, 0.1693, 0.641], ["O", 0.2486, 0.7623, 0.3317], ["Nb", 0.2557, 0.5197, 0.4412], ["O", 0.061, 0.1132, 0.3228], ["O", 0.1146, 0.4325, 0.7592], ["O", 0.3292, 0.7206, 0.6245], ["Si", 0.9131, 0.7049, 0.7269], ["O", 0.6493, 0.6622, 0.6206], ["Nb", 0.4143, 0.2487, 0.5335], ["O", 0.7018, 0.1106, 0.5405], ["O", 0.0892, 0.1722, 0.4425], ["O", 0.8233, 0.4956, 0.6221], ["O", 0.0734, 0.4759, 0.449], ["O", 0.7832, 0.5088, 0.3218], ["O", 0.9474, 0.2554, 0.5192], ["Nb", 0.9402, 0.3017, 0.7452], ["Nb", 0.1051, 0.0669, 0.3819], ["O", 0.0831, 0.21, 0.8816], ["O", 0.8801, 0.4587, 0.5249], ["O", 0.6674, 0.6676, 0.3052], ["O", 0.1197, 0.9344, 0.3539], ["O", 0.9223, 0.177, 0.796], ["O", 0.779, 0.843, 0.5577], ["O", 0.8438, 0.5325, 0.8506], ["O", 0.7658, 0.227, 0.7172], ["O", 0.2041, 0.9867, 0.7355], ["O", 0.3843, 0.2456, 0.7404], ["Si", 0.652, 0.6581, 0.6804], ["O", 0.5378, 0.7308, 0.889], ["Nb", 0.4691, 0.6942, 0.8297], ["Si", 0.8394, 0.1847, 0.564], ["O", 0.5441, 0.0701, 0.7744], ["Nb", 0.8302, 0.7841, 0.4195], ["O", 0.6534, 0.2802, 0.872], ["O", 0.3058, 0.6702, 0.8407], ["O", 0.9307, 0.8302, 0.4795], ["O", 0.4793, 0.7106, 0.3329], ["O", 0.069, 0.6212, 0.8102], ["O", 0.8889, 0.3829, 0.7946], ["Si", 0.4635, 0.8463, 0.6262], ["O", 0.6314, 0.4582, 0.7938], ["O", 0.8063, 0.8915, 0.7677], ["O", 0.6438, 0.127, 0.3601], ["O", 0.7936, 0.622, 0.2237], ["O", 0.0216, 0.7807, 0.685], ["Nb", 0.4479, 0.1052, 0.6228], ["H", 0.9885, 0.898, 0.282], ["H", 0.8765, 0.3395, 0.2274], ["H", 0.9148, 0.338, 0.2825], ["H", 0.8998, 0.1854, 0.244], ["H", 0.777, 0.4495, 0.8617], ["H", 0.6713, 0.2312, 0.8485], ["H", 0.5658, 0.2527, 0.8663], ["H", 0.5745, 0.553, 0.9103]]}, "structure_after_r2scan": {"lattice_angstrom": [[12.271, 0.0, 0.0], [-6.135, 10.627, 0.0], [0.0, 0.0, 26.528]], "sites_fractional": [["Mo", 0.1496, 0.5882, 0.0619], ["Te", 0.8164, 0.255, 0.9943], ["Te", 0.8153, 0.2529, 0.1289], ["Mo", 0.3153, 0.9203, 0.0615], ["Te", 0.9825, 0.5878, 0.9942], ["Te", 0.9837, 0.5895, 0.1302], ["Mo", 0.1501, 0.0873, 0.0612], ["Te", 0.8142, 0.753, 0.9939], ["Te", 0.817, 0.7578, 0.1295], ["Mo", 0.3145, 0.4193, 0.0628], ["Te", 0.9819, 0.0871, 0.994], ["Te", 0.9837, 0.087, 0.1286], ["Mo", 0.483, 0.7548, 0.0617], ["Te", 0.15, 0.4216, 0.994], ["Te", 0.1487, 0.4214, 0.1301], ["Mo", 0.4817, 0.2534, 0.0625], ["Te", 0.1487, 0.9202, 0.9934], ["Te", 0.1492, 0.921, 0.1294], ["Mo", 0.6507, 0.5872, 0.0632], ["Te", 0.3168, 0.2552, 0.994], ["Te", 0.3146, 0.2527, 0.1302], ["Mo", 0.8145, 0.9212, 0.0613], ["Te", 0.4822, 0.5847, 0.9962], ["Te", 0.4827, 0.5878, 0.1302], ["Mo", 0.6479, 0.0869, 0.0618], ["Te", 0.3162, 0.7539, 0.9936], ["Te", 0.3163, 0.7546, 0.1295], ["Mo", 0.8173, 0.4218, 0.0628], ["Te", 0.4817, 0.0879, 0.9939], ["Te", 0.4813, 0.0862, 0.1298], ["Mo", 0.9822, 0.7549, 0.0618], ["Te", 0.6507, 0.4193, 0.9961], ["Te", 0.649, 0.4195, 0.1308], ["Mo", 0.9836, 0.2548, 0.0617], ["Te", 0.6485, 0.9217, 0.9935], ["Te", 0.6488, 0.9208, 0.1297], ["O", 0.2062, 0.4236, 0.5034], ["Si", 0.2379, 0.4849, 0.7256], ["O", 0.1713, 0.1513, 0.683], ["O", 0.2564, 0.5467, 0.374], ["O", 0.6952, 0.6316, 0.4556], ["O", 0.5374, 0.4369, 0.5327], ["O", 0.5401, 0.5247, 0.6971], ["Nb", 0.5453, 0.3976, 0.7323], ["Nb", 0.1322, 0.9639, 0.6719], ["O", 0.191, 0.6944, 0.7079], ["O", 0.2566, 0.23, 0.5281], ["O", 0.652, 0.3659, 0.6992], ["O", 0.6097, 0.7639, 0.7082], ["O", 0.2101, 0.5099, 0.6681], ["O", 0.9453, 0.8054, 0.7777], ["O", 0.3431, 0.9173, 0.4935], ["O", 0.598, 0.4992, 0.8879], ["O", 0.6927, 0.8042, 0.394], ["Si", 0.2034, 0.6359, 0.6545], ["Nb", 0.3625, 0.0443, 0.7729], ["Si", 0.6647, 0.8765, 0.7496], ["O", 0.0907, 0.6139, 0.6164], ["Si", 0.3464, 0.1513, 0.4196], ["Nb", 0.0222, 0.1569, 0.6366], ["O", 0.6981, 0.0085, 0.7257], ["O", 0.88, 0.1185, 0.2394], ["O", 0.4645, 0.1381, 0.5454], ["Nb", 0.802, 0.3683, 0.6557], ["Nb", 0.5489, 0.5648, 0.4895], ["O", 0.8535, 0.3512, 0.3415], ["Nb", 0.1822, 0.8735, 0.4846], ["O", 0.9479, 0.9719, 0.4094], ["Nb", 0.9085, 0.3961, 0.4682], ["O", 0.219, 0.0365, 0.4452], ["Si", 0.8666, 0.4842, 0.3614], ["O", 0.4905, 0.9212, 0.6805], ["Si", 0.6356, 0.7774, 0.3368], ["O", 0.0124, 0.9869, 0.6272], ["Nb", 0.9616, 0.9063, 0.549], ["O", 0.2567, 0.9793, 0.6307], ["Si", 0.7958, 0.2162, 0.3707], ["O", 0.2838, 0.2088, 0.3815], ["Si", 0.2411, 0.2354, 0.7334], ["O", 0.7779, 0.692, 0.7041], ["O", 0.0123, 0.5923, 0.3578], ["O", 0.8298, 0.2411, 0.4302], ["O", 0.551, 0.8786, 0.4989], ["O", 0.1318, 0.9458, 0.5386], ["O", 0.7035, 0.9099, 0.3059], ["O", 0.5535, 0.6782, 0.536], ["O", 0.9367, 0.7446, 0.5831], ["O", 0.353, 0.1094, 0.8286], ["Nb", 0.0943, 0.7712, 0.3488], ["O", 0.3092, 0.8699, 0.786], ["O", 0.3287, 0.7016, 0.4452], ["O", 0.9475, 0.347, 0.2478], ["Si", 0.8526, 0.8367, 0.8104], ["Si", 0.6201, 0.5651, 0.8339], ["O", 0.0908, 0.7129, 0.5213], ["O", 0.1204, 0.2739, 0.5939], ["O", 0.5816, 0.8456, 0.6059], ["Si", 0.6447, 0.7718, 0.5807], ["O", 0.9022, 0.7394, 0.3778], ["O", 0.9999, 0.7439, 0.2894], ["O", 0.5635, 0.8403, 0.7944], ["Nb", 0.5345, 0.0045, 0.5149], ["O", 0.1319, 0.7928, 0.4207], ["Nb", 0.8137, 0.669, 0.2885], ["O", 0.8595, 0.1426, 0.3457], ["O", 0.4633, 0.9125, 0.3873], ["O", 0.8827, 0.5808, 0.7472], ["O", 0.9972, 0.2283, 0.6951], ["O", 0.9354, 0.9505, 0.8492], ["Si", 0.5253, 0.0627, 0.3966], ["O", 0.0004, 0.069, 0.5299], ["O", 0.4952, 0.5659, 0.8133], ["O", 0.4212, 0.2474, 0.6123], ["O", 0.421, 0.1022, 0.3846], ["O", 0.1526, 0.1766, 0.7818], ["O", 0.4358, 0.095, 0.6962], ["Nb", 0.972, 0.6181, 0.5723], ["O", 0.282, 0.3812, 0.7243], ["Nb", 0.1067, 0.2435, 0.5068], ["O", 0.5688, 0.099, 0.454], ["O", 0.8534, 0.3074, 0.6015], ["O", 0.4129, 0.5211, 0.4477], ["Si", 0.916, 0.5348, 0.8001], ["Nb", 0.8737, 0.037, 0.2971], ["O", 0.3316, 0.6169, 0.7539], ["Nb", 0.3575, 0.7413, 0.3712], ["Nb", 0.2276, 0.6964, 0.7797], ["O", 0.4543, 0.9581, 0.5884], ["O", 0.948, 0.4324, 0.691], ["O", 0.8358, 0.4614, 0.4222], ["O", 0.8962, 0.8832, 0.2823], ["O", 0.8669, 0.1076, 0.6032], ["Nb", 0.019, 0.1273, 0.8295], ["O", 0.7378, 0.7081, 0.8328], ["Nb", 0.6013, 0.0883, 0.7097], ["O", 0.4368, 0.2507, 0.462], ["O", 0.6198, 0.178, 0.6407], ["O", 0.2497, 0.7711, 0.3316], ["Nb", 0.2533, 0.529, 0.4432], ["O", 0.0492, 0.1145, 0.3206], ["O", 0.1105, 0.4323, 0.7596], ["O", 0.3341, 0.726, 0.625], ["Si", 0.9082, 0.7158, 0.7282], ["O", 0.647, 0.6764, 0.6223], ["Nb", 0.4178, 0.2623, 0.5337], ["O", 0.7013, 0.1213, 0.5413], ["O", 0.1042, 0.2107, 0.441], ["O", 0.8271, 0.5099, 0.6218], ["O", 0.0703, 0.4808, 0.4477], ["O", 0.7813, 0.5186, 0.3267], ["O", 0.9457, 0.2662, 0.5195], ["Nb", 0.937, 0.305, 0.747], ["Nb", 0.1094, 0.0794, 0.3788], ["O", 0.0817, 0.2173, 0.8817], ["O", 0.8854, 0.4734, 0.5254], ["O", 0.6668, 0.6793, 0.3102], ["O", 0.1263, 0.949, 0.3509], ["O", 0.9172, 0.1833, 0.7969], ["O", 0.7841, 0.8576, 0.5603], ["O", 0.8433, 0.5421, 0.8492], ["O", 0.7694, 0.2326, 0.7135], ["O", 0.2042, 0.9975, 0.7358], ["O", 0.3818, 0.2496, 0.7427], ["Si", 0.6469, 0.6692, 0.6822], ["O", 0.5255, 0.7305, 0.8934], ["Nb", 0.4596, 0.6952, 0.8344], ["Si", 0.8392, 0.1951, 0.5648], ["O", 0.547, 0.1023, 0.7742], ["Nb", 0.8353, 0.7979, 0.4223], ["O", 0.6587, 0.2941, 0.8669], ["O", 0.2962, 0.6746, 0.8417], ["O", 0.9211, 0.8201, 0.4856], ["O", 0.4846, 0.7281, 0.3379], ["O", 0.0668, 0.6319, 0.8063], ["O", 0.8855, 0.3921, 0.7922], ["Si", 0.4639, 0.857, 0.6259], ["O", 0.6289, 0.4699, 0.792], ["O", 0.7974, 0.8968, 0.7704], ["O", 0.6461, 0.1384, 0.3605], ["O", 0.7772, 0.6129, 0.2284], ["O", 0.0185, 0.7914, 0.6869], ["Nb", 0.4439, 0.1107, 0.6223], ["H", 0.9843, 0.908, 0.2791], ["H", 0.9021, 0.3695, 0.2241], ["H", 0.9198, 0.3557, 0.2814], ["H", 0.9089, 0.2149, 0.2398], ["H", 0.7789, 0.4586, 0.8614], ["H", 0.6524, 0.2318, 0.843], ["H", 0.5728, 0.2715, 0.8742], ["H", 0.581, 0.5402, 0.9157]]}, "definitions": "The barrier for holes is the channel's valence edge less the insulator's, and that for electrons is the insulator's conduction edge less the channel's. By our own rule, the glass's valence edge passes over one filled level for every 20 anions, which in oxides usually puts it 0.2 to 0.7 eV under the highest, and with nitrogen can put it further. Its conduction edge passes over up to as many empty levels that are spread over fewer than ten atoms.", "notes_on_the_results": {"caveats": ["The barriers rest on the dipoles of the film's faces, which the potential and the assumed amount of hydrogen set, and the standard errors leave that out. The potential feels no long-range field, and nothing keeps a film unpolarised. So a stack's barriers are for the film's middle, between faces whose own can differ by up to 1 eV in the stacks that count. An insulator that is grown on a sheet may meet it quite differently, and its screening of the sheet's gap isn't included."], "why_null": "Most of this design's stacks have no gap, so charge can cross their interfaces and pin the line-up. The mean barriers are left null, as are those of each stack with no gap."}, "run_times": ["r²SCAN and HSE06 on the channel in our DFT code, 2 runs (3 to 12 atoms): 17 to 235 s each on 16 vCPUs (AMD EPYC, Intel Xeon).", "melt and quench of the film with PET-MAD, 16 runs (154 atoms): 963 to 2,609 s each on 4 vCPUs (AMD EPYC, Intel Xeon).", "relaxation of the sheet on the film with PET-MAD and D3, 16 runs (190 atoms): 459 to 737 s each on 4 vCPUs (AMD EPYC).", "r²SCAN+rVV10 relaxation of the stack in our DFT code, 16 runs (190 atoms): 121 to 253 s each on 16 vCPUs (AMD EPYC, Intel Xeon).", "melt, quench and vibrations of the glass with PET-MAD, on its energy's gradient, 6 runs (99 atoms): 3,130 to 3,443 s each on 4 vCPUs (AMD EPYC).", "r²SCAN relaxation of the glass in our DFT code, 6 runs (99 atoms): 164 to 548 s each on 16 vCPUs (AMD EPYC, Intel Xeon).", "levels of the glass in our DFT code, once with HSE06 and twice with dielectric-dependent PBE0, 6 runs (99 atoms): 202 to 544 s each on 16 vCPUs (AMD EPYC, Intel Xeon)."]}